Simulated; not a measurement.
{"formula": "Mg2V2O7", "space_group": "C2/c", "property": "surface energy and band edges", "of": {"face": "(0 1 1)", "termination": "2 O, with O at 1.06 Å beneath it as cut"}, "method": {"name": "r²SCAN on a slab, with HSE06 for the band edges that are marked so", "program": "dft", "known_error": "In our tests on ten faces, ionisation energies were on average 0.4 eV off in HSE06 and 0.8 in r²SCAN, and up to 1.1 and 1.7 too low (MgO), and seven faces' affinities 0.3 and 0.4 eV off on average, and up to 0.9 and 1.2; the surface energy is untested."}, "notes": ["The band edges are the crystal's own, and leave out the face's states in the gap.", "The cut isn't flat, but goes round some atoms.", "The cut breaks 10.6 Mg–O (1.98 to 2.06 Å) bonds per nm², for the two new faces together.", "The slab is bare and stoichiometric. A learned potential (PET-OMat) chose its cut and starting positions, from which r²SCAN relaxed it, with its middle held. A reconstruction may have been missed.", "The remaining notes are on the crystal's structure and ground state.", "In our tests on thirteen oxides of pentavalent V, the gap in r²SCAN was from 13% narrower than the measured one to 30% wider, and more often wider."], "caution": "Some of these results are doubtful; see the notes after them.", "structure": {"cell": {"a": 7.51, "b": 8.291, "c": 10.124, "beta": 111.64}, "sites": [["Mg", "8f", 0.1764, 0.0742, 0.4792], ["V", "8f", 0.2413, 0.2609, 0.7926], ["O", "4e", 0, 0.6781, 0.25], ["O", "8f", 0.1112, 0.094, 0.1042], ["O", "8f", 0.2203, 0.2638, 0.3628], ["O", "8f", 0.2221, 0.4105, 0.1177]], "relaxed_in": "r²SCAN", "starting_structure": "a guess, made by putting other elements into another crystal's structure, and relaxing or resizing it with learned potentials", "slab": {"atoms": 132, "thickness_A": 18.7, "surface_cell": {"a": 7.51, "b": 13.09, "gamma": 106.6}}}, "values": {"surface_energy_J_per_m2": 0.65, "ionisation_energy_eV": 8.53, "electron_affinity_eV": 5.02, "ionisation_energy_hse06_eV": 9.31, "electron_affinity_hse06_eV": 4.58, "gap_at_face_eV": 3.2, "filled_surface_states_above_valence_top_eV": 0.31, "tensile_surface_stress_averaged_over_directions_N_per_m": 0.6, "outer_atoms_move_out_from_slab_middle_A": {"O": -0.07}}, "ground_state": {"method": "r²SCAN", "program": "dft", "energy_above_hull_meV_per_atom": 9, "magnetic_order": "none"}, "notes_on_the_results": {"notes": ["Relaxing moves Mg atoms by up to 1.7 Å, so the values are of a face that has rearranged, and may no longer end as it was cut.", "The remaining notes are on the crystal's structure and ground state.", "The crystal lies 9 meV per atom above another structure of this formula, a measured one (COD 9009746) in space group P2_1/c."]}, "run_times": {"this_property": ["The learned potential PET-OMat, first guess at the structure, which DFT may not use (22 atoms): 11 s on 4 vCPUs (AMD EPYC).", "The learned potential PET-OMat, screening and relaxations of candidate slabs, 4 runs: from 2.0 min (at most 128 atoms, 1 face) to 12 min (at most 128 atoms, 13 faces) on 16 vCPUs (AMD EPYC), summing to 27 min.", "r²SCAN relaxation in a fixed cell, 6 runs (cell with vacuum): from 13 s (44 atoms, 6 k-points, 5 steps) to 2.3 min (132 atoms, 6 k-points, 6 steps) on 16 vCPUs (AMD EPYC), summing to 4.6 min.", "r²SCAN single point, 8 runs (cell with vacuum): from 9 s (88 atoms, 2 k-points) to 44 s (132 atoms, 6 k-points) on 16 vCPUs (AMD EPYC), summing to 2.7 min.", "r²SCAN single point, 3 runs (22 atoms): from 7 s to 10 s (both of those: 48 k-points) on 4 vCPUs (AMD EPYC), summing to 26 s.", "r²SCAN single point with band energies, 3 runs (cell with vacuum): from 44 s (66 atoms, 8 k-points, bands at 22 k-points) to 2.1 min (132 atoms, 6 k-points, bands at 17 k-points) on 16 vCPUs (AMD EPYC), summing to 3.7 min.", "r²SCAN single point with band energies (22 atoms, 30 k-points, bands at 1 k-point): 6 s on 4 vCPUs (AMD EPYC).", "HSE06 single point with band energies (22 atoms, 30 k-points, bands at 2 k-points): 17 s on 16 vCPUs (AMD EPYC).", "HSE06 single point, 2 runs (cell with vacuum): 45 s (44 atoms, 9 k-points) and 82 s (88 atoms, 2 k-points) on 16 vCPUs (AMD EPYC).", "Together these used 11 vCPU-hours.", "These runs were for 3 cuts of its faces together."]}}